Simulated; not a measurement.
{"formula": "Mg4Rh3Pd", "space_group": "I4/mmm", "property": "Bader charges", "method": {"name": "r²SCAN, with Bader's analysis of the density", "program": "our DFT code", "known_error": "In our tests on over 100 crystals, our DFT code's and VASP's mean charges of an element differed by 0.01 e in the median, and by about 0.3 e at most, in perchlorates, where our DFT code's match a calculation with all the electrons."}, "notes": ["Sites are numbered by element in the order of the structure's list, and are given only where an element's atoms differ by 0.05 e or more.", "A Bader charge is not an oxidation state: in a salt it's usually smaller, and in an alloy it also counts how the atoms share the space.", "Our own script averages the atoms' charges, and gives any maximum of the density on a bond between two like atoms of a non-metal or metalloid to those atoms.", "Electrons between the atoms, as in an electride, count as an atom's unless the density has a maximum there."], "structure": {"cell": {"a": 4.389, "c": 12.394}, "sites": [["Mg", "8g", 0, 0.5, 0.1268], ["Rh", "2a", 0, 0, 0], ["Rh", "4e", 0, 0, 0.2494], ["Pd", "2b", 0, 0, 0.5]], "relaxed_in": "r²SCAN", "starting_structure": "a calculated one from the Alexandria database"}, "values": {"mean_charges_e": {"Mg": 1.58, "Rh": -1.63, "Pd": -1.45}, "charges_of_unlike_sites_e": {"Rh1": -1.58, "Rh2": -1.65}, "mean_basin_volumes_Å3": {"Mg": 5.2, "Rh": 24.8, "Pd": 24.1}}, "ground_state": {"method": "r²SCAN", "program": "our DFT code", "energy_above_hull_meV_per_atom": 0, "magnetic_order": "none"}, "run_times": {"this_property": ["Our DFT code, r²SCAN single point with Bader charges (8 atoms, 800 k-points): 17 s on 4 vCPUs (AMD EPYC)."]}}